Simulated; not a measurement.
{"formula": "K3PaSn2S6", "space_group": "C2/m", "property": "point defect", "of": {"defect": "Sb on Sn's site"}, "method": {"name": "r²SCAN+rVV10 supercell at one k-point, searched from several starting structures in PBEsol, corrected for its size, and set against HSE06's band edges", "program": "VASP 6.6.1, with our DFT code for the band edges and the permittivity, our DFT code for the search for higher spins, and pydefect 0.10.1 for the correction"}, "notes": ["Charges from +1 to −1 were calculated, in a supercell of 48 atoms whose images lie 11.2 Å apart. There, at one mean-value k-point, away from Γ, VASP relaxed eleven defect structures with PBEsol, and then, with r²SCAN+rVV10, the best at each charge that the defect held. A relaxation stops, often at its first step in the second functional, once it is predicted to gain under 4 meV more in the first or 8 meV in the second, and that gain is counted. One that runs out of steps may have up to 50 meV left. The size correction (after Kumagai and Oba) uses a static permittivity of 7 to 42 by axis.", "The remaining notes are on the crystal's structure and ground state.", "Few compounds of Pa have been made, so a missing competing phase is likelier than usual.", "The gap in r²SCAN+rVV10 is typically 20 to 30% too narrow, by our tests.", "With spin–orbit coupling a gap in r²SCAN+rVV10 is usually too narrow, so it needn't be nearer the real one than the gap without."], "caution": "Some of these results are doubtful; see the notes after them.", "structure": {"cell": {"a": 7.24, "b": 12.52, "c": 7.479, "beta": 108.74}, "sites": [["K", "2a", 0, 0, 0], ["K", "4g", 0, 0.3246, 0], ["Pa", "2d", 0, 0.5, 0.5], ["Sn", "4h", 0, 0.1653, 0.5], ["S", "4i", 0.2609, 0, 0.7071], ["S", "8j", 0.2228, 0.3454, 0.7049]], "relaxed_in": "r²SCAN+rVV10", "starting_structure": "a calculated one from the Alexandria database"}, "values": {"host_band_gap_eV": 2.06, "stable_charges": [1], "further_charges_may_be_stable": true, "transition_levels": [], "formation_energy_with_fermi_level_at_valence_band_top_eV": {"+1": -0.42}, "formation_energy_with_fermi_level_in_mid_gap_eV": 0.61, "growth_for_these_energies": {"favours_the_defect": "most", "chemical_potentials_from_elements_at_0_K_eV": {"Sb": 0.0, "Sn": -0.42}, "in_equilibrium_with": ["elemental Sb", "solid K₃PaS₄ (structure by analogy)", "solid KPa₂S₅ (structure by analogy)", "solid KSbS₂ from the Materials Project"]}}, "ground_state": {"method": "r²SCAN+rVV10", "program": "our DFT code", "energy_above_hull_meV_per_atom": 0, "magnetic_order": "none"}, "notes_on_the_results": {"notes": ["Aligned by the mean electrostatic potential, HSE06's valence-band top lies 0.19 eV below r²SCAN+rVV10's, and its conduction-band bottom 0.59 eV above r²SCAN+rVV10's, whose gap is 1.28 eV with the supercell's settings. These values leave out spin–orbit coupling, which narrows the ground state's gap by 0.16 eV. Unless it is said below, a deep level stays put while those edges move, so its depth changes by that edge's shift.", "At a charge of +1, it has 6 S at 2.75 to 2.82 Å, where Sn had 6 S at 2.90 Å. At a charge of −1, with two unpaired electrons and 78% of the atoms' spin on two Pa, it has 6 S at 2.68 to 2.90 Å, where Sn had 6 S at 2.90 Å.", "Where a closed shell's last filled and first empty orbitals lay close in energy and were at least partly localised, our DFT code relaxed it in r²SCAN+rVV10 both without spin and as a triplet. For the charge of −1, where they lay 0.16 eV apart, the triplet was then relaxed in VASP too, and there it lies 0.53 eV lower than the closed shell, and so takes its place. No state with opposed spins and no net moment was sought.", "The following capture's numbers are only for information, and aren't settled, since the energy of one of its two charges isn't. At a charge of −1 the defect can capture a hole from the valence-band top, which frees 1.23 eV. The atoms then move, and give 0.20 eV to phonons, so the emission peaks at 1.03 eV. Of that relaxation, 0.16 eV is the correction for the cell's size, mostly for the ions' polarisation beyond it. The motion and its forces are only those within the cell. They relax too little within the cell for the phonons' energy to be told from noise, but by a classical estimate the band is 0.24 eV wide at half its height at 300 K. As it came, that energy is 57 meV, for a Huang–Rhys factor of 3.6, which is only for information. The two states' parabolas cross 1.3 eV up, which is the classical barrier to capture without light. Any error in HSE06's gap passes into these energies. This capture is at the level (0/−1), 1.23 eV above the valence-band top and 0.83 eV below the conduction-band bottom. That isn't among the levels above, since the state at a charge of 0 misses being stable by 0.03 eV where it comes nearest. In that state, with one unpaired electron and 66% of the atoms' spin on one Pa, it has 6 S at 2.74 to 2.82 Å, where Sn had 6 S at 2.90 Å. With so little relaxation the barrier can't be told from noise either. In our tests in GaN, this method's emission peaks were 0.15 to 0.9 eV too low.", "Much of the conduction-band bottom lies on Pa, whose 5f levels r²SCAN+rVV10 misplaces, so the defect's levels are less sure than usual.", "At a charge of −1, but for the move of the conduction-band bottom to HSE06's, electrons are bound hardly more deeply than in the perfect crystal, if at all, and may lie on the host. So that charge isn't counted. Whether a charge more negative than +1 is stable isn't known, since that turns on an energy that this method can't give.", "These numbers aren't settled, and are only for information. With the Fermi level at the valence-band top, the formation energy came out at 0.86 eV at a charge of 0 and 2.10 eV at −1. Counted from the valence-band top, the runs put the level (+1/−1) at 1.26 eV.", "With the Fermi level less than 0.42 eV above the valence-band top its energy is below zero, so it would form until it had pushed the Fermi level back.", "Each charge's spin was chosen at a k-point that splits degenerate levels, and in PBEsol unless another came close there or a triplet was run as above, so a higher one may be the true one. Only the nearest neighbours are listed, so longer bonds may be left out."], "on_the_method": {"known_error": "Twenty donors' levels were 0.15 eV from measured ones on average, but the seven deeper than 0.1 eV were 0.4 off and the worst 1.4; formation energies were 0.5 eV off for Schottky and Frenkel pairs, nearly all in halides, and a like calculation of neutral oxygen vacancies was 0.8 eV off."}}, "run_times": {"this_property": ["Our DFT code, r²SCAN single point, 2 runs (12 atoms): 7 s (30 k-points) and 18 s (5×5×5 k-mesh) on 4 vCPUs (AMD EPYC).", "Our DFT code, r²SCAN single point with band energies, 2 runs (12 atoms, 30 k-points): 7 s (bands at 56 k-points) and 9 s (bands at 77 k-points) on 16 vCPUs (AMD EPYC).", "Our DFT code, r²SCAN single point with band energies (12 atoms, 63 k-points, bands at 4 k-points): 15 s on 4 vCPUs (AMD EPYC).", "Our DFT code, HSE06 single point with band energies (12 atoms, 60 k-points, bands at 4 k-points): 3.3 min on 16 vCPUs (Intel Xeon).", "Our DFT code, r²SCAN DFPT Γ-point phonons, permittivity and Born charges with their ground state (12 atoms, 84 k-points, 128-point k-mesh for the field's response in a reduced basis, 1,152-point k-mesh for the sum of the electric susceptibility): 14 min on 16 vCPUs (AMD EPYC).", "pydefect, finite-size charge corrections, 21 runs: 2 to 5 s each on 4 vCPUs, summing to 54 s.", "Our DFT code, r²SCAN+rVV10 relaxation of a supercell's atoms, to compare its spins, 2 runs (48 atoms, 1 k-point): 2.0 min (5 steps) and 28 min (spin-polarised, 10 steps) on 4 vCPUs (Intel Xeon).", "Its runs, timed or not, include those on the perfect crystal, and any on an element, but not those behind its hull of competing phases."]}}